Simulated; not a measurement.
{"formula": "ScPd", "space_group": "Pm-3m", "property": "relaxed structure and ground state", "method": {"name": "vdW-DF-cx", "program": "VASP 6.6.1", "in_general": "The crystal is relaxed with density functional theory in VASP, a plane-wave PAW code, using vdW-DF-cx, a nonlocal van der Waals functional, with spin. DFT starts from a learned potential's guess (PET-MAD or PET-OMat) where that lies near the starting structure, and from the starting structure too where the guess goes far. A few collinear magnetic orders are tried wherever a moment survives, and the relaxation keeps the starting symmetry unless such an order lowers it. All this is at 0 K, for perfectly ordered crystals, without zero-point energy, spin–orbit coupling or a Hubbard U. VASP gives the energies, forces and stresses, and our own optimiser moves the atoms and the cell, with the stress corrected for the finite cutoff."}, "structure": {"cell": {"a": 3.27}, "sites": [["Sc", "1a", 0, 0, 0], ["Pd", "1b", 0.5, 0.5, 0.5]], "relaxed_in": "vdW-DF-cx", "starting_structure": "a measured one from the Crystallography Open Database", "before_relaxation": {"space_group": "Pm-3m", "cell": {"a": 3.283}, "sites": [["Sc", "1a", 0, 0, 0], ["Pd", "1b", 0.5, 0.5, 0.5]]}}, "values": {"volume_Å3_per_atom": 17.48, "density_g_per_cm3": 7.19, "formation_energy_eV_per_atom": -0.912, "band_gap_eV": 0.0, "magnetic_order": "none"}, "measured": ["Measured at an unlisted temperature: a = 3.283 Å (Transactions of the Metallurgical Society of AIME 224, 1082, 1962; COD 1523179). The relaxed volume is 1.2% smaller."], "notes_on_the_results": {"notes": ["Relaxed ScPd: space group Pm-3m, 2 atoms in the primitive cell, 17.48 Å³ per atom, 7.19 g/cm³", "Neighbours: Sc has 8 Pd at 2.83 Å and 6 Sc at 3.27 Å. Pd has 8 Sc at 2.83 Å and 6 Pd at 3.27 Å.", "Formation energy: −0.912 eV per atom, from hcp Sc (space group P6_3/mmc) and fcc Pd (space group Fm-3m).", "Magnetism: no moments. No lower state came from starting with parallel spins.", "Band gap (vdW-DF-cx): none, so it is a metal. The density of states at the Fermi level, averaged over about 0.1 eV, is 0.66 per eV per atom."]}, "run_times": {"this_calculation": ["VASP, vdW-DF-cx single point, 3 runs (2 atoms, light settings): from 12 s (1,024 k-points, spin-polarised) to 14 s (128 k-points, spin-polarised) on 16 vCPUs, summing to 39 s.", "The learned potential PET-OMat, finite-difference Hessian to precondition DFT's relaxation, 2 runs (2 atoms): 7 to 9 s each on 4 vCPUs (AMD EPYC).", "VASP, vdW-DF-cx relaxation, 2 runs (2 atoms, 3 steps): 48 s (1,372 k-points) and 61 s (3,456 k-points) on 16 vCPUs.", "VASP, vdW-DF-cx single point with band energies (2 atoms, 1,372 k-points, bands at 140 k-points): 15 s on 16 vCPUs (AMD EPYC).", "Together these used 45 vCPU-minutes."]}}